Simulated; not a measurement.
{"series": "On MgF₂(110), one Mg atom takes one HCOO after another", "what_changes": "their number", "about": "These values are gathered from the members' own records, and the series may have further members that aren't given here. A pair of members is compared in the methods that have both. The methods disagree on it if two put it in opposite orders, each by more than any stated margin, and it's otherwise too close to tell if one is within that margin. Signs are counted likewise. A percentage is null where the mean size is within the margin. Agreement between methods doesn't show that they're right.", "quantities": [{"quantity": "the energy to take up the last ligand from its acid, in eV", "methods_and_checks": ["A model of a step in thermal atomic layer etching. Materials and reagents are varied systematically, so this pair needn't be a known or workable etch. Each value is the energy of its equation's right side less the left, so a large positive one is a very unfavourable step. What isn't in square brackets is a gas. Each gas is the one written molecule, though some would condense or form dimers, as those of Al and Ga do strongly. Plane-wave PAW DFT, with no zero-point terms. Learned potentials proposed the structures, r²SCAN+rVV10 converged them, and any other method is a single point on those. RPBE has no dispersion term, so can put a state that dispersion binds, as it does a large adsorbed molecule, far too high. This sort missed our check against the temperatures at which chlorosilanes and TiCl₄ begin to etch fluoride powders, which tests only an order. Over 17 cases, the energy of an atom's whole removal from one flat face in r²SCAN+rVV10 put 28 of 38 like pairs (74%) in the measured order, where the mark was 75% and chance gives 50%. Those cases rest on seven slabs, and no other ligand or sort of surface was tested. With two or more ligands on the atom, one search alone can miss a far lower form. "], "members": [{"member": "1", "note": "[surface] + HCOOH → [Mg with 1 HCOO] + HF.", "r²SCAN+rVV10": -0.38, "HSE06-D3(BJ)": -0.38, "rev-vdW-DF2": -0.28, "RPBE": 0.1, "ωB97M-V": -0.42}, {"member": "2", "note": "[Mg with 1 HCOO] + HCOOH → [Mg with 2 HCOO] + HF. By a learned potential, the surface with 2 HCOO on its Mg atom and 2 F fewer is metastable by about 0.5 eV.", "r²SCAN+rVV10": 0.2, "HSE06-D3(BJ)": 0.22, "rev-vdW-DF2": 0.33, "RPBE": 0.84, "ωB97M-V": 0.15}], "agreement": {"margin": 0.03, "all methods but RPBE": {"on_each_member's_sign": {"agree": 2, "disagree": 0}, "on_each_pair's_order": {"agree": 1, "disagree": 0}}, "all methods": {"on_each_member's_sign": {"agree": 1, "disagree": 1}, "on_each_pair's_order": {"agree": 1, "disagree": 0}}, "HSE06-D3(BJ) against r²SCAN+rVV10": {"on_each_member's_sign": {"agree": 2, "disagree": 0}, "on_each_pair's_order": {"agree": 1, "disagree": 0}, "mean_difference": 0.01, "mean_absolute_difference_as_percent_of_the_mean_size": 3.4, "mean_absolute_difference_in_changes_between_members_as_percent_of_their_mean_size": 3.4}, "rev-vdW-DF2 against r²SCAN+rVV10": {"on_each_member's_sign": {"agree": 2, "disagree": 0}, "on_each_pair's_order": {"agree": 1, "disagree": 0}, "mean_difference": 0.115, "mean_absolute_difference_as_percent_of_the_mean_size": 39.7, "mean_absolute_difference_in_changes_between_members_as_percent_of_their_mean_size": 5.2}, "ωB97M-V against r²SCAN+rVV10": {"on_each_member's_sign": {"agree": 2, "disagree": 0}, "on_each_pair's_order": {"agree": 1, "disagree": 0}, "mean_difference": -0.045, "mean_absolute_difference_as_percent_of_the_mean_size": 15.5, "mean_absolute_difference_in_changes_between_members_as_percent_of_their_mean_size": 1.7}, "RPBE against r²SCAN+rVV10": {"on_each_member's_sign": {"agree": 1, "disagree": 1}, "on_each_pair's_order": {"agree": 1, "disagree": 0}, "mean_difference": 0.56, "mean_absolute_difference_as_percent_of_the_mean_size": 193.1, "mean_absolute_difference_in_changes_between_members_as_percent_of_their_mean_size": 27.6}}}, {"quantity": "the energy for the atom to leave with its ligands, in eV", "methods_and_checks": ["A model of a step in thermal atomic layer etching. Materials and reagents are varied systematically, so this pair needn't be a known or workable etch. Each value is the energy of its equation's right side less the left, so a large positive one is a very unfavourable step. What isn't in square brackets is a gas. Each gas is the one written molecule, though some would condense or form dimers, as those of Al and Ga do strongly. Plane-wave PAW DFT, with no zero-point terms. Learned potentials proposed the structures, r²SCAN+rVV10 converged them, and any other method is a single point on those. RPBE has no dispersion term, so can put a state that dispersion binds, as it does a large adsorbed molecule, far too high. This sort missed our check against the temperatures at which chlorosilanes and TiCl₄ begin to etch fluoride powders, which tests only an order. Over 17 cases, the energy of an atom's whole removal from one flat face in r²SCAN+rVV10 put 28 of 38 like pairs (74%) in the measured order, where the mark was 75% and chance gives 50%. Those cases rest on seven slabs, and no other ligand or sort of surface was tested. With two or more ligands on the atom, one search alone can miss a far lower form. "], "members": [{"member": "1", "note": "[Mg with 1 HCOO] → [vacancy] + MgF(HCOO). In r²SCAN+rVV10 the vacancy can heal by 1.0 eV.", "r²SCAN+rVV10": 6.14, "HSE06-D3(BJ)": 5.87, "rev-vdW-DF2": 5.34, "RPBE": 3.95, "ωB97M-V": 5.95}, {"member": "2", "note": "[Mg with 2 HCOO] → [vacancy] + Mg(HCOO)₂. By a learned potential, the surface with 2 HCOO on its Mg atom and 2 F fewer is metastable by about 0.5 eV. In r²SCAN+rVV10 the vacancy can heal by 1.0 eV.", "r²SCAN+rVV10": 5.5, "HSE06-D3(BJ)": 5.21, "rev-vdW-DF2": 4.66, "RPBE": 2.81, "ωB97M-V": 5.37}], "agreement": {"margin": 0.03, "all methods but RPBE": {"on_each_member's_sign": {"agree": 2, "disagree": 0}, "on_each_pair's_order": {"agree": 1, "disagree": 0}}, "all methods": {"on_each_member's_sign": {"agree": 2, "disagree": 0}, "on_each_pair's_order": {"agree": 1, "disagree": 0}}, "HSE06-D3(BJ) against r²SCAN+rVV10": {"on_each_member's_sign": {"agree": 2, "disagree": 0}, "on_each_pair's_order": {"agree": 1, "disagree": 0}, "mean_difference": -0.28, "mean_absolute_difference_as_percent_of_the_mean_size": 4.8, "mean_absolute_difference_in_changes_between_members_as_percent_of_their_mean_size": 3.1}, "rev-vdW-DF2 against r²SCAN+rVV10": {"on_each_member's_sign": {"agree": 2, "disagree": 0}, "on_each_pair's_order": {"agree": 1, "disagree": 0}, "mean_difference": -0.82, "mean_absolute_difference_as_percent_of_the_mean_size": 14.1, "mean_absolute_difference_in_changes_between_members_as_percent_of_their_mean_size": 6.3}, "ωB97M-V against r²SCAN+rVV10": {"on_each_member's_sign": {"agree": 2, "disagree": 0}, "on_each_pair's_order": {"agree": 1, "disagree": 0}, "mean_difference": -0.16, "mean_absolute_difference_as_percent_of_the_mean_size": 2.7, "mean_absolute_difference_in_changes_between_members_as_percent_of_their_mean_size": 9.4}, "RPBE against r²SCAN+rVV10": {"on_each_member's_sign": {"agree": 2, "disagree": 0}, "on_each_pair's_order": {"agree": 1, "disagree": 0}, "mean_difference": -2.44, "mean_absolute_difference_as_percent_of_the_mean_size": 41.9, "mean_absolute_difference_in_changes_between_members_as_percent_of_their_mean_size": 78.1}}}, {"quantity": "the energy of the whole removal from this site, in eV", "methods_and_checks": ["A model of a step in thermal atomic layer etching. Materials and reagents are varied systematically, so this pair needn't be a known or workable etch. Each value is the energy of its equation's right side less the left, so a large positive one is a very unfavourable step. What isn't in square brackets is a gas. Each gas is the one written molecule, though some would condense or form dimers, as those of Al and Ga do strongly. Plane-wave PAW DFT, with no zero-point terms. Learned potentials proposed the structures, r²SCAN+rVV10 converged them, and any other method is a single point on those. RPBE has no dispersion term, so can put a state that dispersion binds, as it does a large adsorbed molecule, far too high. This sort missed our check against the temperatures at which chlorosilanes and TiCl₄ begin to etch fluoride powders, which tests only an order. Over 17 cases, the energy of an atom's whole removal from one flat face in r²SCAN+rVV10 put 28 of 38 like pairs (74%) in the measured order, where the mark was 75% and chance gives 50%. Those cases rest on seven slabs, and no other ligand or sort of surface was tested. With two or more ligands on the atom, one search alone can miss a far lower form. "], "members": [{"member": "1", "note": "[surface] + HCOOH → [vacancy] + MgF(HCOO) + HF. In r²SCAN+rVV10 the vacancy can heal by 1.0 eV.", "r²SCAN+rVV10": 5.76, "HSE06-D3(BJ)": 5.49, "rev-vdW-DF2": 5.06, "RPBE": 4.05, "ωB97M-V": 5.52}, {"member": "2", "note": "[surface] + 2 HCOOH → [vacancy] + Mg(HCOO)₂ + 2 HF. In r²SCAN+rVV10 the vacancy can heal by 1.0 eV.", "r²SCAN+rVV10": 5.31, "HSE06-D3(BJ)": 5.05, "rev-vdW-DF2": 4.7, "RPBE": 3.76, "ωB97M-V": 5.11}], "agreement": {"margin": 0.03, "all methods but RPBE": {"on_each_member's_sign": {"agree": 2, "disagree": 0}, "on_each_pair's_order": {"agree": 1, "disagree": 0}}, "all methods": {"on_each_member's_sign": {"agree": 2, "disagree": 0}, "on_each_pair's_order": {"agree": 1, "disagree": 0}}, "HSE06-D3(BJ) against r²SCAN+rVV10": {"on_each_member's_sign": {"agree": 2, "disagree": 0}, "on_each_pair's_order": {"agree": 1, "disagree": 0}, "mean_difference": -0.265, "mean_absolute_difference_as_percent_of_the_mean_size": 4.8, "mean_absolute_difference_in_changes_between_members_as_percent_of_their_mean_size": 2.2}, "rev-vdW-DF2 against r²SCAN+rVV10": {"on_each_member's_sign": {"agree": 2, "disagree": 0}, "on_each_pair's_order": {"agree": 1, "disagree": 0}, "mean_difference": -0.655, "mean_absolute_difference_as_percent_of_the_mean_size": 11.8, "mean_absolute_difference_in_changes_between_members_as_percent_of_their_mean_size": 20.0}, "ωB97M-V against r²SCAN+rVV10": {"on_each_member's_sign": {"agree": 2, "disagree": 0}, "on_each_pair's_order": {"agree": 1, "disagree": 0}, "mean_difference": -0.22, "mean_absolute_difference_as_percent_of_the_mean_size": 4.0, "mean_absolute_difference_in_changes_between_members_as_percent_of_their_mean_size": 8.9}, "RPBE against r²SCAN+rVV10": {"on_each_member's_sign": {"agree": 2, "disagree": 0}, "on_each_pair's_order": {"agree": 1, "disagree": 0}, "mean_difference": -1.63, "mean_absolute_difference_as_percent_of_the_mean_size": 29.4, "mean_absolute_difference_in_changes_between_members_as_percent_of_their_mean_size": 35.6}}}, {"quantity": "the energy of the whole removal from the bulk crystal, in eV", "methods_and_checks": ["A model of a step in thermal atomic layer etching. Materials and reagents are varied systematically, so this pair needn't be a known or workable etch. Each value is the energy of its equation's right side less the left, so a large positive one is a very unfavourable step. What isn't in square brackets is a gas. Each gas is the one written molecule, though some would condense or form dimers, as those of Al and Ga do strongly. Plane-wave PAW DFT, with no zero-point terms. Learned potentials proposed the structures, r²SCAN+rVV10 converged them, and any other method is a single point on those. RPBE has no dispersion term, so can put a state that dispersion binds, as it does a large adsorbed molecule, far too high. This sort missed our check against the temperatures at which chlorosilanes and TiCl₄ begin to etch fluoride powders, which tests only an order. Over 17 cases, the energy of an atom's whole removal from one flat face in r²SCAN+rVV10 put 28 of 38 like pairs (74%) in the measured order, where the mark was 75% and chance gives 50%. Those cases rest on seven slabs, and no other ligand or sort of surface was tested. With two or more ligands on the atom, one search alone can miss a far lower form. "], "members": [{"member": "1", "note": "[Mg's share of the crystal] + HCOOH → MgF(HCOO) + HF.", "r²SCAN+rVV10": 3.92, "HSE06-D3(BJ)": 3.78, "rev-vdW-DF2": 3.45, "RPBE": 2.72, "ωB97M-V": 3.75}, {"member": "2", "note": "[Mg's share of the crystal] + 2 HCOOH → Mg(HCOO)₂ + 2 HF.", "r²SCAN+rVV10": 3.48, "HSE06-D3(BJ)": 3.34, "rev-vdW-DF2": 3.1, "RPBE": 2.42, "ωB97M-V": 3.33}], "agreement": {"margin": 0.03, "all methods but RPBE": {"on_each_member's_sign": {"agree": 2, "disagree": 0}, "on_each_pair's_order": {"agree": 1, "disagree": 0}}, "all methods": {"on_each_member's_sign": {"agree": 2, "disagree": 0}, "on_each_pair's_order": {"agree": 1, "disagree": 0}}, "HSE06-D3(BJ) against r²SCAN+rVV10": {"on_each_member's_sign": {"agree": 2, "disagree": 0}, "on_each_pair's_order": {"agree": 1, "disagree": 0}, "mean_difference": -0.14, "mean_absolute_difference_as_percent_of_the_mean_size": 3.8, "mean_absolute_difference_in_changes_between_members_as_percent_of_their_mean_size": 0.0}, "rev-vdW-DF2 against r²SCAN+rVV10": {"on_each_member's_sign": {"agree": 2, "disagree": 0}, "on_each_pair's_order": {"agree": 1, "disagree": 0}, "mean_difference": -0.425, "mean_absolute_difference_as_percent_of_the_mean_size": 11.5, "mean_absolute_difference_in_changes_between_members_as_percent_of_their_mean_size": 20.5}, "ωB97M-V against r²SCAN+rVV10": {"on_each_member's_sign": {"agree": 2, "disagree": 0}, "on_each_pair's_order": {"agree": 1, "disagree": 0}, "mean_difference": -0.16, "mean_absolute_difference_as_percent_of_the_mean_size": 4.3, "mean_absolute_difference_in_changes_between_members_as_percent_of_their_mean_size": 4.5}, "RPBE against r²SCAN+rVV10": {"on_each_member's_sign": {"agree": 2, "disagree": 0}, "on_each_pair's_order": {"agree": 1, "disagree": 0}, "mean_difference": -1.13, "mean_absolute_difference_as_percent_of_the_mean_size": 30.5, "mean_absolute_difference_in_changes_between_members_as_percent_of_their_mean_size": 31.8}}}]}